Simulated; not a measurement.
{"formula": "Ba4Ga4SnSe12", "space_group": "P-42_1c", "property": "lattice thermal conductivity", "of": {"temperature_K": 600}, "method": {"name": "the phonons' Boltzmann equation with three-phonon, four-phonon and isotope scattering, and wave-like tunnelling between branches, on forces from r²SCAN+rVV10", "program": "The DFT code, phono3py 4.13 and FourPhonon 1.3, with our own scripts for the force constants", "known_error": "In our test of r²SCAN near 300 K on 44 crystals that are bonded in three dimensions, it lay typically 13% above single crystals' measured values and 50% above polycrystals', and one in ten was off by a factor of 2."}, "notes": ["The conductivity is a mean over directions, for the perfect lattice as it is at 0 K, whether or not that survives to this temperature.", "The force constants were fitted to the forces in 36 randomly displaced supercells, with Born charges found by perturbation theory with r²SCAN.", "The strongest bonds set the cubic forces' share, which says little of a loosely held atom.", "The carriers' medians are weighted by the heat that each mode carries, and that of the free path needn't be the product of the other two. These medians follow whichever modes still carry the heat, so more scattering can raise them.", "Branches are counted from the lowest at each wavevector.", "The phonons' mesh has 81 wavevectors, and a listed mode's share of the heat is that of all its equivalent wavevectors together. The modes nearest Γ also stand for the longer waves that the mesh misses, so their shares, and those of the lowest frequencies, depend on the mesh. The four-phonon rates are sampled at random, so the lifetime and share of a mode that is scattered mostly that way can be far off.", "Tunnelling between branches is in the conductivity, and is left out of the shares of the heat and of the medians.", "An element's sites are numbered in the order in which the structure lists them.", "Wavevectors q are in the reciprocal axes of the conventional cell.", "The values leave out spin–orbit coupling.", "The remaining notes are on the crystal's structure and ground state.", "The gap in r²SCAN+rVV10 is typically 20 to 30% too narrow, by our tests.", "With spin–orbit coupling a gap in r²SCAN+rVV10 is usually too narrow, so it needn't be nearer the real one than the gap without."], "caution": "The crystal's structure or ground state is in some doubt; see the notes after the results.", "values": {"conductivity_W_per_m_K": 0.56, "conductivity_by_axis_W_per_m_K": {"a": 0.47, "b": 0.47, "c": 0.72}, "isotopically_pure_conductivity_W_per_m_K": 0.56, "conductivity_in_100_nm_grains_W_per_m_K": 0.51, "conductivity_by_axis_within_one_100_nm_grain_W_per_m_K": {"a": 0.44, "b": 0.44, "c": 0.65}, "frequency_below_which_heat_is_carried_in_100_nm_grains_cm-1": {"50%": 30, "90%": 75}, "percent_of_heat_by_the_lowest_three_branches_in_100_nm_grains": 54, "lattice_thermal_diffusivity_mm2_per_s": 0.39, "isochoric_heat_capacity_MJ_per_m3_K": 1.42, "heat_carriers": {"median_free_path_nm": 8.2, "median_speed_km_per_s": 1.5, "median_lifetime_ps": 5.3, "percent_of_heat_capacity_that_carries_half_the_heat": 0.67}, "frequency_below_which_heat_is_carried_cm-1": {"50%": 25, "90%": 68}, "percent_of_heat_by_frequency_cm-1": {"0 to 20": 34, "20 to 40": 37, "40 to 60": 15, "60 to 80": 5, "80 to 100": 2, "100 to 120": 2, "over 120": 3}, "percent_of_heat_by_branch": {"1": 24, "2": 23, "3": 13, "4": 3, "5": 4, "6": 5, "7 to 126": 28}, "modes_that_carry_the_most_heat": [{"branch": 1, "at": "q = (1/3, 0, 0)", "equivalent_wavevectors": 4, "frequency_cm-1": 15, "speed_km_per_s": 1.8, "lifetime_ps": 19, "percent_of_heat": 6.7}, {"branch": 2, "at": "q = (1/3, 0, 0)", "equivalent_wavevectors": 4, "frequency_cm-1": 17, "speed_km_per_s": 2.0, "lifetime_ps": 14, "percent_of_heat": 6.1}, {"branch": 2, "at": "q = (1/3, 0, 1/9)", "equivalent_wavevectors": 8, "frequency_cm-1": 19, "speed_km_per_s": 1.8, "lifetime_ps": 9.9, "percent_of_heat": 5.4}, {"branch": 3, "at": "q = (1/3, 0, 0)", "equivalent_wavevectors": 4, "frequency_cm-1": 24, "speed_km_per_s": 2.4, "lifetime_ps": 7.8, "percent_of_heat": 4.8}, {"branch": 3, "at": "q = (0, 0, 1/9)", "equivalent_wavevectors": 2, "frequency_cm-1": 21, "speed_km_per_s": 3.6, "lifetime_ps": 12, "percent_of_heat": 4.8}, {"branch": 1, "at": "q = (1/3, 0, 1/9)", "equivalent_wavevectors": 8, "frequency_cm-1": 19, "speed_km_per_s": 1.7, "lifetime_ps": 8.6, "percent_of_heat": 4.4}, {"branch": 2, "at": "q = (0, 0, 1/9)", "equivalent_wavevectors": 2, "frequency_cm-1": 10, "speed_km_per_s": 1.7, "lifetime_ps": 41, "percent_of_heat": 3.8}, {"branch": 1, "at": "q = (0, 0, 1/9)", "equivalent_wavevectors": 2, "frequency_cm-1": 10, "speed_km_per_s": 1.7, "lifetime_ps": 41, "percent_of_heat": 3.8}], "heat_capacity_weighted_anharmonic_linewidth_percent_of_frequency": 3.8, "cubic_forces_at_classical_thermal_displacements_percent_of_harmonic": 27, "four_phonon_percent_of_heat_carrying_phonons_scattering": 17, "tunnelling_percent_of_conductivity": 40}, "structure": {"cell": {"a": 13.663, "c": 6.487}, "sites": [["Ba", "8e", 0.0207, 0.3062, 0.4534], ["Ga", "8e", 0.1431, 0.7556, 0.9477], ["Sn", "2a", 0, 0, 0], ["Se", "8e", 0.0138, 0.6417, 0.9559], ["Se", "8e", 0.0919, 0.8947, 0.7422], ["Se", "8e", 0.1961, 0.794, 0.2924]], "relaxed_in": "r²SCAN+rVV10", "starting_structure": "a measured one from the Crystallography Open Database"}, "ground_state": {"method": "r²SCAN+rVV10", "program": "dft", "energy_above_hull_meV_per_atom": 0, "magnetic_order": "none"}, "notes_on_the_results": {"notes": ["The conductivity would be 14% higher without four-phonon scattering, and unchanged in the relaxation-time approximation.", "Our own correction for the longest sound waves, which phono3py's mesh samples poorly, gives 10% of the conductivity.", "The grains' walls are taken to scatter every phonon. The conductivity in grains includes 0.22 W/(m K) of tunnelling, which was calculated again with the walls' scattering added to the modes' widths. The values by axis within one grain include tunnelling.", "Tunnelling isn't calculated again for the mean values without four-phonon scattering and with one isotope of each element, but is held at 0.22 W/(m K).", "By the fitted force constants, the lowest optical mode at Γ is 32 cm⁻¹, with 44% of its kinetic energy on Se (21% on Se3 and 13% on Se1), 38% on Ba and 12% on Ga; and the lowest mode of the waves that double the cell, at M, is 15 cm⁻¹, moving the atoms mostly perpendicular to c, with 54% of its kinetic energy on Se (24% on Se3 and 20% on Se2), 25% on Ba and 13% on Ga. Under 40 cm⁻¹ the fit can be off by tens of cm⁻¹, and can hide a weak instability. A mode can be low because its atoms are heavy, so these shares needn't show which atom is held most loosely.", "A separate calculation of its harmonic spectrum, by frozen waves, found no imaginary mode at its own wavevectors.", "The remaining notes are on the crystal's structure and ground state.", "The ground state's band edges weren't searched for again with spin–orbit coupling, so its gap with that may be too wide."]}, "run_times": {"this_property": ["Drawing of randomly displaced supercells: 2 s on 4 vCPUs (AMD EPYC).", "r²SCAN+rVV10 single point, 40 runs: from 38 s (168 atoms, 1 k-point) to 6.2 min (210 atoms, 2×2×2 k-mesh) on 16 vCPUs, summing to 59 min.", "r²SCAN DFPT permittivity and Born charges with their ground state (42 atoms, 12 k-points, further k-points of its own for the field's response): 3.3 min on 16 vCPUs (AMD EPYC).", "phono3py and FourPhonon, phonon Boltzmann transport with three-phonon scattering and randomly sampled four-phonon processes, after a fit of force constants to given forces (42 atoms, 81 three-phonon q-points): 5.8 min on 16 vCPUs (AMD EPYC).", "Together these used 18 vCPU-hours."]}}